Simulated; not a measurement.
{"formula": "InSb", "space_group": "F-43m", "property": "the optical frequencies, with the atoms that move in each", "method": {"name": "lattice dynamics at Γ, starting from the crystal as relaxed in r²SCAN+rVV10", "program": "our DFT code", "run_in": "r²SCAN+rVV10", "as_run": ["Our DFT code calculated the vibrations at Γ from displacements in r²SCAN+rVV10, for the relaxed crystal."], "in_general": "The harmonic frequencies at the zone centre of the primitive cell are calculated in the ground state's own method and magnetic order, for a metal or an insulator. They leave out the longitudinal shift, anharmonicity and the rest of the zone, so they can't show that a crystal is stable. Against 15 or more crystals' measurements, r²SCAN's and HSE06's highest frequency was typically 2 or 3% off, more if soft. Our DFT code gives the force constants, or VASP the forces on displaced atoms, from which our own scripts take them. The scripts impose the crystal's symmetry and the acoustic sum rule, and find the modes."}, "notes": ["Our DFT code calculated the vibrations at Γ from displacements in r²SCAN+rVV10, for the relaxed crystal."], "structure": {"cell": {"a": 6.522}, "sites": [["In", "4a", 0, 0, 0], ["Sb", "4c", 0.25, 0.25, 0.25]], "relaxed_in": "r²SCAN+rVV10", "starting_structure": "a measured one from the Crystallography Open Database"}, "values": {"lowest_optical_vibration_at_Γ_in_cm⁻¹": 178, "highest_vibration_at_Γ_without_the_longitudinal_shift_in_cm⁻¹": 178}, "notes_on_the_results": {"notes": ["Optical vibrations at Γ in cm⁻¹: 178 (×3). Its kinetic energy is 51% In and 49% Sb. In a polar crystal these are the transverse frequencies.", "Each element's frequency in cm⁻¹, if one of its atoms moved in every primitive cell, all in step, with the other atoms held, as a root mean square over sites and directions: In 127 and Sb 124. The root mean square of all the frequencies at Γ, with the three acoustic ones as zero, is 126 cm⁻¹."]}, "run_times": {"this_calculation": ["Our DFT code, r²SCAN+rVV10 finite-difference Γ-point phonons with their ground state (2 atoms, 8×8×8 k-mesh): 21 s on 4 vCPUs (Intel Xeon)."]}}